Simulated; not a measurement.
{"formula": "Na2LaInI6", "space_group": "R3", "property": "orbital make-up of the electronic states", "method": {"name": "r²SCAN+rVV10, with Löwdin's projections of the states", "program": "our DFT code", "known_error": "In our tests on 61 crystals, our DFT code and VASP agreed within 0.05 eV on a centre and 1 point on a share nine times in ten, but another choice of orbitals often changes a share by 10 to 60% of itself, and typically moves a centre by 0.1 eV, or by 0.3 for an early metal's d and 0.7 for a metal's p."}, "notes": ["Our DFT code projects the states on free atoms' orbitals, made orthogonal by Löwdin's method, and our own script averages over energy, so counts and shares are approximate.", "A shell's centre is the mean energy of the middle 80% of its filled states, over all its element's atoms, and its marks are the means around their 10% and 90% points. Its count includes its share of the bonds, so a formally empty shell has one too.", "Energies are from the valence-band top, and states are counted down to −12 eV, or −17 for La 5d, In 5s, In 5p and I 5p. A shell may have gaps between its marks, so its centre is a mean and needn't be a level. Weight in a distant band can pull a mark far out, and the centre too.", "The shares of the highest filled and the lowest empty state are means over any states that are degenerate with them. Those within 0.3 eV can differ, since a flatter band nearby can outweigh that state.", "The rest of the states lies in shells that aren't named, such as most elements' outer s, or in no orbital, as between the atoms. Most metals' empty p shells aren't projected on, so their neighbours' counts and shares take in part of that weight.", "The d shell of La is wide enough to take in part of the neighbours' states, so its weight in the filled states can be too high.", "The f shell of La is empty in the free atom, so its count is mixed in from other states, and its weight in the filled states depends much on the projection.", "r²SCAN puts the empty f levels of La too low, so their share of the lowest empty states can be too high.", "These states are calculated without spin–orbit coupling, which would split I 5p and In 5p.", "The remaining notes are on the crystal's structure and ground state.", "The gap of a halide in r²SCAN+rVV10 is typically 25 to 35% too narrow, by our tests.", "With spin–orbit coupling a gap in r²SCAN+rVV10 is usually too narrow, so it needn't be nearer the real one than the gap without."], "structure": {"cell": {"a": 8.058, "c": 22.131}, "sites": [["Na", "3a", 0, 0, 0], ["Na", "3a", 0, 0, 0.4893], ["La", "3a", 0, 0, 0.6768], ["In", "3a", 0, 0, 0.1887], ["I", "9b", 0.0078, 0.3413, 0.7504], ["I", "9b", 0.0096, 0.6258, 0.252]], "relaxed_in": "r²SCAN+rVV10", "starting_structure": "a calculated one from the Alexandria database"}, "values": {"filled_shells": {"La 5d": {"electrons_per_atom": 1.7, "centre_eV": null, "lower_mark_eV": null, "upper_mark_eV": -1.4}, "La 4f": {"electrons_per_atom": 0.2, "centre_eV": -1.5, "lower_mark_eV": -3.0, "upper_mark_eV": -0.6}, "In 5s": {"electrons_per_atom": 1.9, "centre_eV": -2.56, "lower_mark_eV": -4.2, "upper_mark_eV": -0.1}, "In 5p": {"electrons_per_atom": 1.0, "centre_eV": null, "lower_mark_eV": null, "upper_mark_eV": -1.6}, "I 5p": {"electrons_per_atom": 5.4, "centre_eV": -1.92, "lower_mark_eV": -3.0, "upper_mark_eV": -1.1}}, "shares_within_0.3_eV_of_the_valence_band_top_percent": {"I 5p": 56, "In 5s": 36, "La 5d": 4, "La 4f": 1, "the rest": 3}, "shares_within_0.3_eV_of_the_conduction_band_bottom_percent": {"La 4f": 92, "La 5d": 4, "In 5p": 1, "I 5p": 1, "the rest": 2}, "shares_of_the_highest_filled_state_percent": {"I 5p": 54, "In 5s": 38, "La 5d": 2, "La 4f": 2, "the rest": 3}, "shares_of_the_lowest_empty_state_percent": {"La 4f": 98, "In 5p": 1, "the rest": 1}}, "ground_state": {"method": "r²SCAN+rVV10", "program": "our DFT code", "energy_above_hull_meV_per_atom": 58, "magnetic_order": "none"}, "notes_on_the_results": {"notes": ["Part of La 5d lies far down, among the s bands, which pull its lower mark down to −10.4 eV, and can pull its centre too, which comes out at −2.98 eV, so neither is given as a value.", "Part of In 5p lies far down, among the s bands, which pull its lower mark down to −12.0 eV, and can pull its centre too, which comes out at −3.74 eV, so neither is given as a value."]}, "run_times": {"this_property": ["Our DFT code, r²SCAN+rVV10 single point with density of states (10 atoms, 4×4×4 k-mesh, 9×9×9 k-mesh for the density of states): 63 s on 16 vCPUs (Intel Xeon)."]}}